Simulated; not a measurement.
{"formula": "Pd7AuSe2", "space_group": "I4/mmm", "property": "relaxed structure and formation energy", "method": {"name": "r²SCAN", "program": "dft", "known_error": "On compounds other than oxides and halides in our tests, it missed measured formation enthalpies by 0.06 eV per atom and volumes by 1.6% on average. Its competing phases and elements may have used any of our builds. Put on one zero, their energies agreed within 0.13 meV per atom in nine of ten, but about one magnetic run in fifty ended in another state."}, "notes": ["A learned potential took the relaxation's first steps, and DFT finished it. No distortion of lower symmetry was looked for, except any that an order of spins or orbitals brings, so the crystal may be unstable against one.", "The values with spin–orbit coupling rest on a further run, with no atom moved. All the others leave it out.", "The hull is built from a list of measured and predicted phases of these elements, in the same method. Most of those were relaxed by a learned potential and then loosely by DFT, which in a few left the potential's cell as it was.", "In our tests the cohesive energies of 22 transition metals missed by 0.4 eV per atom on average, and a compound carries its elements' errors in proportion.", "The states at the Fermi level are averaged over about 0.1 eV.", "A label such as Pd1 counts that element's sites, in the structure's order.", "The formation energy is relative to fcc Pd (ferromagnetic in r²SCAN, unlike the real metal; the moments lower that metal by about 10 meV per Pd atom), fcc Au and trigonal Se.", "Our list of phases has no other structure of this formula, so none was compared."], "structure": {"cell": {"a": 4.028, "c": 20.653}, "sites": [["Pd", "2a", 0, 0, 0], ["Pd", "4d", 0, 0.5, 0.25], ["Pd", "8g", 0, 0.5, 0.0965], ["Au", "2b", 0, 0, 0.5], ["Se", "4e", 0, 0, 0.1696]], "relaxed_in": "r²SCAN", "before_relaxation": {"source": "a calculated one from the Alexandria database", "space_group": "I4/mmm", "cell": {"a": 4.08, "c": 20.671}, "sites": [["Pd", "2a", 0, 0, 0], ["Pd", "4d", 0, 0.5, 0.25], ["Pd", "8g", 0, 0.5, 0.097], ["Au", "2b", 0, 0, 0.5], ["Se", "4e", 0, 0, 0.1699]]}}, "values": {"formation_energy_eV_per_atom": -0.126, "energy_above_hull_meV_per_atom": 67, "cohesive_energy_eV_per_atom": 3.84, "band_gap_eV": 0.0, "states_at_fermi_level_per_eV_per_atom": 0.76, "unenhanced_sommerfeld_coefficient_mJ_per_K2_per_mol_of_atoms": 1.78, "density_g_per_cm3": 10.9, "volume_Å3_per_atom": 16.75, "magnetic_order": "none", "formation_energy_with_spin_orbit_eV_per_atom": -0.124, "band_gap_with_spin_orbit_eV": 0.0, "states_at_fermi_level_with_spin_orbit_per_eV_per_atom": 0.76, "dimensions_of_bonding": 3, "is_polar": false, "nearest_neighbours_Å": {"Pd–Se": 2.52, "Pd–Au": 2.83, "Pd–Pd": 2.83}, "neighbours": {"Pd1": "8 Pd at 2.83 Å and 4 Au at 2.85 Å [cuboctahedron]", "Pd2": "4 Se at 2.61 Å and 6 Pd (4 at 2.85 and 2 at 3.17 Å) [PdSe₄ tetrahedron, angles 101 to 114°]", "Pd3": "2 Se at 2.52 Å (106° apart), 7 Pd (2 at 2.83, 4 at 2.85 and 1 at 3.17 Å) and 2 Au at 2.83 Å", "Au": "12 Pd (8 at 2.83 and 4 at 2.85 Å) [cuboctahedron]", "Se": "8 Pd (4 at 2.52 and 4 at 2.61 Å) [SePd₈ cube]"}, "lowest_mixture_of_other_formulas": [{"formula": "Pd4Se", "space_group": "P-42_1c", "share_of_atoms": 0.556, "formation_energy_eV_per_atom": -0.174, "structure_is_from": "the Materials Project"}, {"formula": "Pd7Se4", "space_group": "P2_12_12", "share_of_atoms": 0.244, "formation_energy_eV_per_atom": -0.302, "structure_is_from": "the Materials Project"}, {"formula": "PdAu", "space_group": "I4_1/amd", "share_of_atoms": 0.2, "formation_energy_eV_per_atom": -0.111, "structure_is_from": "our own calculations"}], "energy_above_that_mixture_meV_per_atom": 67}, "notes_on_the_results": {"notes": ["Through its 4 Se, Pd2 shares edges with 6 Pd, and corners with 16 Pd (Pd–Se–Pd 101 to 177°). Through its 2 Se, Pd3 shares an edge with 1 Pd, and corners with 12 Pd (Pd–Se–Pd 69 to 177°). That count leaves out Au.", "No lower state came from starting with parallel or opposed spins."]}, "run_times": {"relaxation_and_ground_state": ["The learned potential PET-MAD, first guess at the structure, which DFT may not use (10 atoms): 15 s on 4 vCPUs (AMD EPYC).", "r²SCAN single point, 12 runs: from 11 s (10 atoms, 243 k-points, light settings) to 56 s (20 atoms, 100 k-points, spin-polarised, light settings) on 4 vCPUs (Intel Xeon), summing to 4.3 min.", "r²SCAN relaxation (10 atoms, 243 k-points, 6 steps): 8 s on 16 vCPUs (AMD EPYC).", "r²SCAN single point with band energies (10 atoms, 256 k-points, bands at 157 k-points): 10 s on 16 vCPUs (AMD EPYC).", "r²SCAN single point with density of states (10 atoms, 147 k-points, 1,176-point k-mesh for the density of states): 23 s on 4 vCPUs (Intel Xeon).", "r²SCAN+SOC single point with density of states (10 atoms, 147 k-points, 1,176-point k-mesh for the density of states): 54 s on 16 vCPUs (Intel Xeon).", "Together these used 39 vCPU-minutes."]}}